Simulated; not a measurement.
{"formula": "C17H13ClCuN4O4", "space_group": "P-1", "property": "Bader charges", "method": {"name": "r²SCAN+rVV10, with Bader's analysis of the density", "program": "our DFT code", "known_error": "In our tests on over 100 crystals, our DFT code's and VASP's mean charges of an element differed by 0.01 e in the median, and by about 0.3 e at most, in perchlorates, where our DFT code's match a calculation with all the electrons."}, "notes": ["Sites are numbered by element in the order of the structure's list, and are given only where an element's atoms differ by 0.05 e or more.", "A Bader charge is not an oxidation state: in a salt it's usually smaller, and in an alloy it also counts how the atoms share the space.", "Our own script averages the atoms' charges, and gives any maximum of the density on a bond between two like atoms of a non-metal or metalloid to those atoms.", "The remaining notes are on the crystal's structure and ground state.", "Without a U, the gap in r²SCAN+rVV10 of a compound with moments on an open d shell can be several times too narrow.", "r²SCAN+rVV10 can choose the wrong magnetic order, or give one to a crystal that really has none."], "caution": "The crystal's structure or ground state is in some doubt; see the notes after the results.", "structure": {"cell": {"a": 8.789, "b": 8.982, "c": 10.923, "alpha": 103.15, "beta": 104.21, "gamma": 97.13}, "sites": [["Cu", "2i", 0.2351, 0.0765, 0.2743], ["C", "2i", 0.0248, 0.1512, 0.132], ["C", "2i", 0.0811, 0.6434, 0.3234], ["C", "2i", 0.0956, 0.7871, 0.2987], ["C", "2i", 0.11, 0.651, 0.9569], ["C", "2i", 0.1178, 0.8013, 0.9412], ["C", "2i", 0.2112, 0.7679, 0.6536], ["C", "2i", 0.2191, 0.5833, 0.3608], ["C", "2i", 0.2473, 0.6035, 0.0157], ["C", "2i", 0.2628, 0.9071, 0.9872], ["C", "2i", 0.2657, 0.91, 0.6366], ["C", "2i", 0.3201, 0.6747, 0.6912], ["C", "2i", 0.3651, 0.6705, 0.3734], ["C", "2i", 0.3718, 0.8176, 0.3485], ["C", "2i", 0.3908, 0.7096, 0.0566], ["C", "2i", 0.4007, 0.8604, 0.0443], ["C", "2i", 0.4303, 0.9572, 0.6556], ["C", "2i", 0.4797, 0.7291, 0.7102], ["O", "2i", 0.0066, 0.0255, 0.1662], ["O", "2i", 0.163, 0.2347, 0.1673], ["O", "2i", 0.3337, 0.2536, 0.8702], ["O", "2i", 0.4731, 0.4596, 0.8516], ["N", "2i", 0.2383, 0.8734, 0.3103], ["N", "2i", 0.4614, 0.3376, 0.8842], ["N", "2i", 0.465, 0.1325, 0.3076], ["N", "2i", 0.4795, 0.0988, 0.6357], ["H", "2i", -0.0077, 0.8383, 0.2687], ["H", "2i", -0.0038, 0.5711, 0.9192], ["H", "2i", 0.0363, 0.4178, 0.6841], ["H", "2i", 0.0836, 0.7305, 0.6354], ["H", "2i", 0.1846, 0.9852, 0.6068], ["H", "2i", 0.2128, 0.4708, 0.382], ["H", "2i", 0.2453, 0.4868, 0.0275], ["H", "2i", 0.265, 0.0239, 0.9752], ["H", "2i", 0.2838, 0.5618, 0.7053], ["H", "2i", 0.3864, 0.1492, 0.5962], ["H", "2i", 0.4299, 0.3368, 0.2588], ["H", "2i", 0.4763, 0.6307, 0.4041], ["H", "2i", 0.5153, 0.9384, 0.081], ["Cl", "2i", 0.201, 0.2316, 0.4818]], "relaxed_in": "r²SCAN+rVV10", "starting_structure": "a measured one from the Crystallography Open Database"}, "values": {"mean_charges_e": {"Cu": 1.13, "C": 0.28, "O": -0.85, "N": -0.91, "H": 0.14, "Cl": -0.74}, "charges_of_unlike_sites_e": {"C1": 1.67, "C2": 0.0, "C3": 0.48, "C4": -0.01, "C5": 0.0, "C6": -0.02, "C7": -0.02, "C8": 0.02, "C9": -0.02, "C10": 0.0, "C11": 0.0, "C12": -0.01, "C13": 1.02, "C14": 0.22, "C15": 0.01, "C16": 1.02, "C17": 0.47, "O1": -1.2, "O2": -1.21, "O3": -0.48, "O4": -0.5, "N1": -1.33, "N2": 0.37, "N3": -1.33, "N4": -1.36, "H1": 0.13, "H2": 0.09, "H3": 0.08, "H4": 0.11, "H5": 0.11, "H6": 0.13, "H7": 0.13, "H8": 0.12, "H9": 0.1, "H10": 0.5, "H11": 0.12, "H12": 0.1, "H13": 0.1}, "mean_basin_volumes_Å3": {"Cu": 10.6, "C": 9.7, "O": 16.5, "N": 10.8, "H": 5.8, "Cl": 34.4}}, "ground_state": {"method": "r²SCAN+rVV10", "program": "our DFT code", "energy_above_hull_meV_per_atom": 300, "magnetic_order": "ferromagnetic", "kind_of_order_is_decided_in_this_method": false}, "notes_on_the_results": {"notes": ["The remaining notes are on the crystal's structure and ground state.", "The magnetic order is undecided, since the lowest states are too close to rank with confidence.", "The gap depends on the order: in r²SCAN+rVV10 and on the same k-points, another state, with opposed spins and no net moment, has a gap that is 0.07 eV wider."]}, "run_times": {"this_property": ["Our DFT code, r²SCAN+rVV10 single point with Bader charges (80 atoms, 64 k-points, spin-polarised): 4.8 min on 16 vCPUs (Intel Xeon)."]}}